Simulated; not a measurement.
{"formula": "PbYCuS3", "space_group": "Pnma", "property": "refractive index and optical absorption", "method": {"name": "r²SCAN by independent particles, moved to HSE06's gap, without excitons, local fields, phonons or spin–orbit coupling", "program": "dft", "known_error": "In our tests on 54 crystals with direct gaps over 1.2 eV, it missed the refractive index measured below the gap by 3% on average, while Abbe numbers were about a quarter too high, and absorption near the edge was often only half the measured."}, "notes": ["If p, d or f levels of Pb form a band edge, spin–orbit coupling mixes them, which can brighten a weak or forbidden transition, though not one that parity forbids, and can shrink the spread between polarisations.", "The onsets share the error of HSE06's gap. In our tests on 56 compounds of Tl, Pb or Bi, HSE06 without spin–orbit coupling missed the measured gap by 0.5 eV on average, and was usually too wide.", "The remaining notes are on the crystal's structure and ground state.", "r²SCAN puts Cu's and Ag's filled d levels too high, so such a compound's gap is typically 0.6 to 1.1 eV too narrow, and can close.", "With spin–orbit coupling a gap in r²SCAN is usually too narrow, so it needn't be nearer the real one than the gap without."], "caution": "Some of these results are doubtful; see the notes after them.", "structure": {"cell": {"a": 10.284, "b": 3.919, "c": 12.97}, "sites": [["Pb", "4c", 0.2187, 0.25, -0.0005], ["Y", "4c", 0.4801, 0.25, 0.2399], ["Cu", "4c", 0.2672, 0.25, 0.7213], ["S", "4c", 0.0947, 0.25, 0.6082], ["S", "4c", 0.2347, 0.25, 0.3256], ["S", "4c", 0.4532, 0.25, 0.6189]], "relaxed_in": "r²SCAN", "starting_structure": "a calculated one from the Materials Project"}, "values": {"refractive_index_at_long_wavelengths": 2.83, "electronic_permittivity": 8.02, "refractive_index_at_589_nm": 3.11, "refractive_index_at_589_nm_by_polarisation": {"along a": 3.08, "along b": 3.17, "along c": 3.07}, "birefringence_at_long_wavelengths": 0.079, "birefringence_at_589_nm": 0.102, "abbe_number": null, "onset_of_direct_absorption_at_1_per_μm_eV": 2.65, "onset_above_band_gap_eV": 0.12, "onset_of_direct_absorption_at_10_per_μm_eV": 3.16, "direct_absorption_at_589_nm_per_μm": 0, "efficiency_of_an_ideal_solar_cell_0.5_μm_thick_by_direct_absorption_percent": 9.3}, "ground_state": {"method": "r²SCAN", "program": "dft", "energy_above_hull_meV_per_atom": 0, "magnetic_order": "none"}, "notes_on_the_results": {"notes": ["Every transition is moved up by 0.63 eV, which makes the least direct gap 2.53 eV, as in HSE06. That is also its band gap.", "The transition across r²SCAN's least direct gap, at Γ, is forbidden or nearly so: its Kane energy 2|p|²/m is under 0.01 eV. The first transition at that point whose mean Kane energy is 1 eV or more lies 0.61 eV higher.", "Some polarisation reaches 1 per μm at 2.58 eV, and at 2.82 eV all of them do, a spread of 0.25 eV. By axis, it is first reached at 2.76 eV along a, 2.58 eV along b and 2.82 eV along c.", "Up to 10 eV, the mean ε₂, smoothed, has a peak of 15 at 4.1 eV.", "The mean index rises by 0.2999 from 656 to 486 nm, for an Abbe number of 7.0, which doesn't count, since the crystal absorbs at or near those wavelengths.", "Sunlight (AM1.5G) offers 5.9 mA/cm² above the band gap of 2.53 eV, of which a film 500 nm thick on a mirror, with no reflection at its front, absorbs 4.5. With only the radiative loss of a perfect absorber with that gap, a film's efficiency would be 9.3%.", "Spin–orbit coupling, which is left out, narrows the least direct gap by 0.28 eV, and may move the onsets by as much. A solar cell's efficiency could be far from this one."]}, "run_times": {"this_property": ["HSE06 single point with band energies (24 atoms, 24 k-points, bands at 5 k-points): 44 s on 32 vCPUs (AMD EPYC).", "r²SCAN single point with independent-particle optics, 2 runs (24 atoms, 40 k-points): 58 s (1 k-point for the optics, 60 empty bands) and 20 min (119 empty bands) on 4 vCPUs (AMD EPYC).", "Together these used 1.8 vCPU-hours."]}}